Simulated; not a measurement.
{"formula": "Cs5FeO4", "space_group": "P2_1/c", "property": "relaxed structure and formation energy", "method": {"name": "r²SCAN+U+rVV10 (U = 2.5 eV on Fe)", "program": "dft", "known_error": "On oxides and halides with a U in our tests, it missed measured formation enthalpies by 0.03 eV per atom and volumes by 2% on average. Its competing phases and elements may have used any of our builds. Put on one zero, their energies agreed within 0.13 meV per atom in nine of ten, but about one magnetic run in fifty ended in another state."}, "notes": ["A learned potential took the relaxation's first steps, and DFT finished it. No distortion of lower symmetry was looked for, except any that an order of spins or orbitals brings, so the crystal may be unstable against one.", "The hull is built from a list of measured and predicted phases of these elements, in the same method. Most of those were relaxed by a learned potential and then loosely by DFT, which in a few left the potential's cell as it was.", "The energies of the metals with a U, and of O₂, F₂ and Cl₂, each have a shift that is fitted to measured formation enthalpies.", "A label such as Cs1 counts that element's sites, in the structure's order.", "The formation energy is relative to bcc Cs, Fe's fitted energy and O₂'s fitted energy.", "In our tests on oxides, the gap in r²SCAN with a U missed measured ones by 0.5 eV on average, and was about as often too wide as too narrow.", "r²SCAN+U+rVV10 can choose the wrong magnetic order, or give one to a crystal that really has none."], "caution": "Some of these results are doubtful; see the notes after them.", "structure": {"cell": {"a": 11.309, "b": 12.618, "c": 7.189, "beta": 99.65}, "sites": [["Cs", "4e", 0.0037, 0.1399, 0.4234], ["Cs", "4e", 0.1319, 0.0721, 0.9507], ["Cs", "4e", 0.2667, 0.7014, 0.5033], ["Cs", "4e", 0.3525, 0.175, 0.6766], ["Cs", "4e", 0.4955, 0.5762, 0.2475], ["Fe", "4e", 0.2465, 0.5327, 0.8921], ["O", "4e", 0.1102, 0.5975, 0.7453], ["O", "4e", 0.2299, 0.5358, 0.1517], ["O", "4e", 0.258, 0.1135, 0.3215], ["O", "4e", 0.3901, 0.6065, 0.8586]], "relaxed_in": "r²SCAN+U+rVV10 (U = 2.5 eV on Fe)", "before_relaxation": {"source": "a calculated one from the Materials Project", "space_group": "P2_1/c", "cell": {"a": 11.381, "b": 12.792, "c": 7.319, "beta": 99.05}, "sites": [["Cs", "4e", 0.005, 0.1363, 0.426], ["Cs", "4e", 0.1333, 0.0705, 0.951], ["Cs", "4e", 0.2661, 0.703, 0.5101], ["Cs", "4e", 0.3504, 0.1757, 0.6647], ["Cs", "4e", 0.4919, 0.5756, 0.2408], ["Fe", "4e", 0.2462, 0.532, 0.8875], ["O", "4e", 0.1106, 0.5942, 0.7445], ["O", "4e", 0.228, 0.5328, 0.1422], ["O", "4e", 0.2597, 0.1114, 0.3156], ["O", "4e", 0.388, 0.6065, 0.8555]]}}, "values": {"formation_energy_eV_per_atom": -1.508, "energy_above_hull_meV_per_atom": 0, "band_gap_eV": 2.13, "gap_is_direct": false, "least_direct_gap_eV": 2.17, "density_g_per_cm3": 5.15, "volume_Å3_per_atom": 25.28, "magnetic_order": "ferrimagnetic", "kind_of_order_is_decided_in_this_method": false, "net_moment_μB_per_formula_unit": 2.5, "dimensions_of_bonding": 3, "is_polar": false, "nearest_neighbours_Å": {"Fe–O": 1.9, "Cs–O": 2.71}, "neighbours": {"Cs1": "6 O (3 at 2.92 to 3.10 and 3 at 3.55 to 3.69 Å), 2 Fe at 3.54 and 3.58 Å and 2 Cs at 3.70 and 3.77 Å", "Cs2 and Cs5": "4 O at 2.81 to 3.05 Å [CsO₄, with angles of 64 to 157°]", "Cs3": "6 O at 2.95 to 3.53 Å and 2 Fe at 3.45 and 3.55 Å", "Cs4": "4 O at 2.71 to 3.12 Å [CsO₄, with angles of 65 to 130°]", "Fe": "4 O (1 at 1.90, 1 at 1.91 and 2 at 1.92 Å) [FeO₄ tetrahedron]", "O1": "1 Fe at 1.90 Å and 7 Cs (4 at 2.88 to 3.05 and 3 at 3.45 to 3.69 Å)", "O2": "1 Fe at 1.91 Å and 7 Cs at 2.92 to 3.57 Å", "O3 and O4": "1 Fe at 1.92 Å and 5 Cs at 2.71 to 3.12 Å"}, "shortest_distances_of_other_pairs_Å": {"Cs–Fe": 3.42, "Cs–Cs": 3.56}, "lowest_mixture_of_other_formulas": [{"formula": "Cs8Fe2O7", "space_group": "P2_1/c", "share_of_atoms": 0.85, "formation_energy_eV_per_atom": -1.558, "structure_is_from": "the Materials Project"}, {"formula": "Cs2O", "space_group": "R-3m", "share_of_atoms": 0.15, "formation_energy_eV_per_atom": -1.212, "structure_is_from": "the Materials Project"}], "energy_above_that_mixture_meV_per_atom": -2}, "notes_on_the_results": {"notes": ["Another structure of this formula, one from the Materials Project in space group P2_1/c too, is level with the crystal, and has nearly the same volume.", "The magnetic order is undecided, since the lowest states are too close to rank with confidence.", "The gap depends on the order: in r²SCAN+U+rVV10 and on the same k-points, another state, with opposed spins and no net moment, has a gap that is 0.06 eV wider.", "Occupations of the d shells' natural orbitals, out of 1 for each spin, with U = 2.5 eV on Fe: Fe, majority 1.00 × 2, 0.99 × 3 and minority 0.23 × 2, 0.22, 0.15, 0.14.", "The band gap is indirect, from the zone-boundary point k = (0, 0, 0.5) to Γ. Both edges of the gap belong to the majority spin. The least direct gap within one spin lies at Γ. Here k is in the reciprocal axes of the conventional cell."]}, "run_times": {"relaxation_and_ground_state": ["The learned potential PET-OMat, first guess at the structure, which DFT may not use (40 atoms): 14 s on 4 vCPUs (AMD EPYC).", "r²SCAN+U+rVV10 single point, 23 runs: from 10 s (40 atoms, 12 k-points, spin-polarised, light settings) to 1.8 min (80 atoms, 24 k-points, spin-polarised) on 16 vCPUs (AMD EPYC), summing to 13 min.", "r²SCAN+U+rVV10 relaxation (40 atoms, 12 k-points, spin-polarised, 6 steps): 36 s on 16 vCPUs (AMD EPYC).", "r²SCAN+U+rVV10 single point with band energies, 2 runs (40 atoms, 48 k-points, spin-polarised): 3.2 min (bands at 52 k-points) and 5.6 min (bands at 67 k-points) on 16 vCPUs (AMD EPYC).", "Together these used 6.0 vCPU-hours."]}}